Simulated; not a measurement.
{"formula": "Sr2CaAl2P4", "space_group": "C2/m", "property": "electric field gradients and quadrupole couplings", "method": {"name": "r²SCAN", "program": "dft", "known_error": "In our tests on 74 crystals, 83 quadrupole couplings of various elements lay typically 10% from the measured ones, and within 25% four times in five, though small ones can be far off."}, "notes": ["The gradients are for atoms at rest. Vzz is the tensor's principal value of largest size. A coupling is the size of eQVzz/h, for the isotope's tabulated quadrupole moment Q (Stone, IAEA, INDC(NDS)-0833, 2021). A site's number counts its element's sites in the structure's order."], "structure": {"cell": {"a": 15.344, "b": 3.957, "c": 7.379, "beta": 110.17}, "sites": [["Sr", "4i", 0.1214, 0, 0.5407], ["Ca", "2a", 0, 0, 0], ["Al", "4i", 0.3286, 0, 0.0207], ["P", "4i", 0.2135, 0, 0.1871], ["P", "4i", 0.4729, 0, 0.2561]], "relaxed_in": "r²SCAN", "starting_structure": "a calculated one from the Alexandria database"}, "values": {"sites": {"Sr": {"Vzz_1e21_V_per_m2": 0.76, "asymmetry": 0.69, "isotope": "87Sr", "quadrupole_coupling_size_MHz": 5.59, "highest_NQR_line_MHz": 0.895}, "Ca": {"Vzz_1e21_V_per_m2": 4.07, "asymmetry": 0.03, "isotope": "43Ca", "quadrupole_coupling_size_MHz": 4.02, "highest_NQR_line_MHz": 0.861}, "Al": {"Vzz_1e21_V_per_m2": -2.0, "asymmetry": 0.28, "Vzz_axis": "towards a neighbouring P", "isotope": "27Al", "quadrupole_coupling_size_MHz": 7.09, "highest_NQR_line_MHz": 2.09}, "P1": {"Vzz_1e21_V_per_m2": -2.29, "asymmetry": 0.6}, "P2": {"Vzz_1e21_V_per_m2": 4.44, "asymmetry": 0.11}}}, "ground_state": {"method": "r²SCAN", "program": "dft", "energy_above_hull_meV_per_atom": 49, "magnetic_order": "none"}, "notes_on_the_results": {"notes": ["By Löwdin's projections, Al's p orbital along the axis of Vzz holds 0.64 electrons, and the two across it 0.59 each on average. These counts move charge from anions to cations, so they compare only between sites with like neighbours, and to about 0.03 electron. In our tests an imbalance of under 0.2 electron followed the gradient poorly.", "The remaining notes are on the crystal's structure and ground state.", "At its size, the gap in r²SCAN is typically 20 to 40% too narrow, by our tests, and can be under half the real one."]}, "run_times": {"this_property": ["r²SCAN single point with electric field gradients (9 atoms, 200 k-points): 13 s on 4 vCPUs (AMD EPYC).", "r²SCAN single point (9 atoms, 200 k-points): 19 s on 4 vCPUs (AMD EPYC).", "Together these used 2.1 vCPU-minutes."]}}